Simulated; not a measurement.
{"fragment": "Al(CH3CH(CH2)CH3)2(iPr-amd)", "formula": "AlC16H35N2", "abbreviations": {"CH3CH(CH2)CH3": "isobutyl, C4H9", "iPr-amd": "N,N'-diisopropylacetamidinate, C8H17N2"}, "face": "η₂-CuAl(001)", "about": "Part of a network of reactions for the thermal atomic layer deposition of CuAl on itself. The slab was cut from the crystal at rev-vdW-DF2's lattice (a = 12.064, b = 4.085, c = 6.914 Å), and is 11.3 Å thick, with its lowest 70% of atoms held and Al and Cu outermost. That cell is monoclinic, with β = 124.9°. In rev-vdW-DF2 it had the lowest surface energy of 43 endings of 6 low-index faces that aren't polar, each in its smallest cell, at chemical potentials midway between those of the film's equilibria with its two neighbouring solids. In rev-vdW-DF2's tests of this slab with Cl, CO and an adatom, a finer k-mesh than the energies' moved an energy of adsorption by up to 0.02 eV (1.6%), a wider cell (where the site was the same) by 0.01 eV (1.1%), and more held layers by 0.05 eV (3.6%), where the percentages are of those energies' mean size. The film is taken to be this form of the crystal, though it may grow in another, or be amorphous.", "method": "Plane-wave PAW DFT. rev-vdW-DF2 made the structures and vibrations, from starts that learned potentials proposed, and r²SCAN+rVV10, optB88-vdW and RPBE are single points on those structures. optB88-vdW is close kin to rev-vdW-DF2, so their agreement shows little, and RPBE has no dispersion, so it binds large fragments too weakly. A star marks what is adsorbed. Each fragment is alone in its cell on a clean face, where a film that grows is crowded and rough. Energies are electronic, with no zero-point energy unless they say so. The slab is Al72Cu66, with its lowest 96 atoms held, in a cell of 1.48 nm² by 32.5 Å, with a dipole correction. Its k-mesh is 2×2 shifted for structures and 3×3 shifted for energies, which are extrapolated from a Gaussian smearing of 0.2 eV. Each energy had a search for lower electronic states. rev-vdW-DF2's also tested for a magnet, and the other methods have spin only where it found one. Free molecules and solids were relaxed in rev-vdW-DF2 too, in cells and meshes of their own, and each method has one cutoff for them and the slab. Atoms count as bonded within 1.22 times the sum of their covalent radii plus 0.1 Å, and hollows of different stacking aren't told apart. Wavenumbers are with the slab held still, so by the reduced mass the stretch of a bond to one of its atoms is too low, by up to about half where that atom is much the lighter.", "search": "The learned potential PET-MAD relaxed 112 starts, which were made by docking it at random sites. It then tried 96 changes to the lowest. Another learned potential relaxed 144 more starts. DFT relaxed 4 of the proposed structures.", "known_errors": ["Against 9 binding energies of H, O and small molecules on Ru, Rh and Ir, derived from measurements, the mean absolute error was 0.33 eV (29% of the mean size) in rev-vdW-DF2, 0.49 (43%) in r²SCAN+rVV10, 0.33 (29%) in optB88-vdW and 0.29 (25%) in RPBE. In rev-vdW-DF2, all of them were too strong. RPBE's error is mostly that of NH₃ and two alkanes, which it binds too weakly or not at all. In rev-vdW-DF2, 7 differences between them of over 0.2 eV (0.61 on average) were 25% off, and 100% had the right sign. So rev-vdW-DF2 missed our pass mark (0.2 eV and 25%, with differences under 50% off and 85% right in sign). Trends between faces are barely tested. No measured case had a halogen, a precursor or a large ligand, or was on Mo or a compound.", "In all 26 whole reactions that were checked against tabulated enthalpies (of metal halides, carbonyls and RuO₄), all four methods put the way from the gaseous precursor to the film too far uphill, by a mean 1.6 to 1.9 eV a molecule (47% to 57% of the mean size). Their spread doesn't show this error, and how it's shared among the steps is unknown.", "A random 75 early fragments were searched again, about three times as hard and from another seed. In rev-vdW-DF2 that found a state over 0.1 eV lower (3% of a mean formation energy) in 6 of them, by at most 0.8 eV. The larger ones among them had had about 50 to 65 starts on PET-MAD, where later ones have 112."], "first_starts_that_became_something_else_on_PET-MAD": {"Al(CH3CH(CH2)CH3)(iPr-amd)* + CH3CH(CH2)CH3*": 14}, "adsorption_energy_eV": {"reaction": "Al(CH3CH(CH2)CH3)2(iPr-amd)(g) → Al(CH3CH(CH2)CH3)2(iPr-amd)*", "rev-vdW-DF2": -1.36, "r²SCAN+rVV10": -1.44, "optB88-vdW": -1.66, "RPBE": 1.34, "range": "3.00 eV, 207% of their mean size (0.30 eV without RPBE)", "signs": "differ, but only by RPBE's"}, "formation_energy_eV": {"reaction": "Al(solid) + 16 CH4(g) + 2 NH3(g) → Al(CH3CH(CH2)CH3)2(iPr-amd)* + 17.5 H2(g)", "rev-vdW-DF2": 9.14, "r²SCAN+rVV10": 10.58, "optB88-vdW": 8.46, "RPBE": 15.16, "range": "6.70 eV, 62% of their mean size (2.12 eV without RPBE)", "signs": "agree"}, "desorption": {"about": "Whole, by detailed balance with an ideal gas, assuming that every collision sticks with no barrier, on 15 sites a nm². It may react sooner. The adsorbate's atoms vibrate harmonically on a rigid slab, with imaginary modes and those under 50 cm⁻¹ raised to that, which understates the entropy of what is loosely bound.", "°C": [200, 300, 400], "rev-vdW-DF2_zero_point_change_on_adsorbing_eV": -0.01, "free_energy_of_adsorption_at_10_Pa_eV": {"rev-vdW-DF2": [0.38, 0.75, 1.11], "r²SCAN+rVV10": [0.3, 0.67, 1.03], "optB88-vdW": [0.08, 0.45, 0.81]}, "log10_rate_constant_per_s": {"rev-vdW-DF2": [7.7, 10.2, 11.9], "r²SCAN+rVV10": [6.9, 9.5, 11.3], "optB88-vdW": [4.6, 7.6, 9.7], "range": [3.1, 2.6, 2.2]}, "unbound_at_this_structure_or_too_weakly_bound_for_a_rate_in": ["RPBE"]}, "in_rev-vdW-DF2": {"bonded": "C to 1 Al; N to 1 Al (×2)", "bonds_to_the_slab_Å": {"C32–Al(s)": [2.1], "N33–Al(s)": [2.03], "N44–Al(s)": [2.02]}, "own_bonds_Å": {"Al1–C2": 2.02, "C2–C5": 1.55, "C5–C7": 1.53, "C5–C11": 1.53, "Al1–C15": 2.01, "C15–C18": 1.54, "C18–C20": 1.53, "C18–C24": 1.53, "Al1–C32": 2.51, "C28–C32": 1.53, "Al1–N33": 1.99, "C32–N33": 1.57, "N33–C34": 1.51, "C34–C36": 1.53, "C34–C40": 1.53, "Al1–N44": 2.0, "C32–N44": 1.58, "N44–C45": 1.51, "C45–C47": 1.53, "C45–C51": 1.53}, "bader_charge_e": -1.72, "bader_charges_e": {"Al1": 2.31, "C2": -0.64, "C5": 0.09, "C7": 0.03, "C11": 0.03, "C15": -0.68, "C18": 0.09, "C20": 0.02, "C24": 0.01, "C28": 0.01, "C32": -0.12, "N33": -1.43, "C34": 0.3, "C36": 0.0, "C40": -0.01, "N44": -1.43, "C45": 0.3, "C47": -0.01, "C51": 0.0}, "work_function_eV": {"clean": 4.1, "with_it": 3.68}, "largest_move_of_a_slab_atom_Å": 0.5, "wavenumbers_cm-1": "36 40 49 54 64 72 80 85 93 112 116 134 139 145 153 160 178 188 212 220 224 229 230 232 236 245 257 266 276 284 287 304 320 334 340 354 361 378 387 401 413 423 434 445 464 525 542 571 584 590 611 638 678 680 743 809 810 823 837 890 893 907 911 914 918 921 926 929 935 935 949 994 1004 1030 1034 1041 1055 1068 1083 1092 1118 1131 1141 1145 1152 1155 1158 1173 1184 1202 1289 1292 1297 1300 1305 1309 1321 1325 1333 1334 1339 1345 1356 1360 1363 1363 1366 1376 1398 1415 1418 1421 1423 1424 1428 1433 1433 1437 1439 1440 1443 1444 1446 1449 1453 1455 1457 2846 2871 2881 2882 2883 2883 2890 2894 2899 2911 2912 2919 2921 2931 2943 2959 2962 2964 2969 2974 2979 2985 2988 2989 2991 2992 2993 3000 3000 3004 3004 3011 3019 3023 3023", "poses_and_their_eV_above_it_on_the_structures_mesh": [["C to 1 Al; N to 1 Al (×2)", 0.0], ["Al to 1 Cu; N to 1 Al", 0.01]], "structure_Å": "Al1 0.00 0.00 3.11; C2 -0.12 0.09 5.12; H3 0.76 -0.51 5.44; H4 0.25 1.13 5.25; C5 -1.23 -0.13 6.17; H6 -2.23 -0.02 5.71; C7 -1.17 -1.53 6.78; H8 -1.25 -2.33 6.02; H9 -0.22 -1.68 7.31; H10 -1.99 -1.69 7.51; C11 -1.15 0.92 7.29; H12 -1.95 0.77 8.04; H13 -0.18 0.85 7.81; H14 -1.25 1.94 6.89; C15 1.97 0.31 2.81; H16 2.24 0.57 1.77; H17 2.36 -0.72 2.94; C18 2.76 1.26 3.73; H19 2.39 1.18 4.77; C20 4.25 0.88 3.76; H21 4.83 1.56 4.40; H22 4.39 -0.15 4.13; H23 4.68 0.93 2.74; C24 2.61 2.72 3.29; H25 3.05 2.86 2.28; H26 3.13 3.41 3.97; H27 1.55 3.03 3.23; C28 -3.17 -1.05 3.12; H29 -3.52 -2.08 2.99; H30 -4.07 -0.42 3.01; H31 -2.81 -0.94 4.15; C32 -2.15 -0.70 2.03; N33 -0.84 -1.55 2.18; C34 -0.86 -2.71 3.15; H35 -1.36 -2.36 4.07; C36 0.57 -3.09 3.53; H37 1.15 -3.40 2.64; H38 0.55 -3.94 4.23; H39 1.11 -2.27 4.03; C40 -1.60 -3.97 2.68; H41 -2.59 -3.75 2.28; H42 -1.71 -4.66 3.53; H43 -1.00 -4.49 1.91; N44 -1.60 0.77 2.18; C45 -2.31 1.69 3.15; H46 -2.46 1.13 4.09; C47 -3.67 2.22 2.71; H48 -4.17 2.71 3.56; H49 -3.55 2.99 1.93; H50 -4.34 1.43 2.33; C51 -1.41 2.88 3.47; H52 -1.23 3.50 2.57; H53 -0.43 2.58 3.87; H54 -1.89 3.52 4.22; Al(s) -3.16 -1.04 0.22; Al(s) -0.04 -1.95 0.36; Al(s) -1.23 1.58 0.36"}, "doubts": ["Some of these results are doubtful; see the notes after them."], "notes_on_the_results": {"doubts": ["In DFT 2 of its 4 starts didn't stay whole, and the lowest of those became Al(CH3CH(CH2)CH3)2* + iPr-amd*, so this minimum may be a high and short-lived one, whose energy is no guide to how strongly the face binds it."]}, "run_times": ["a search for a fragment's poses with the learned potential PET-MAD (192 atoms): 2,211 s on 16 vCPUs (AMD EPYC).", "relaxations with a learned potential, and not DFT (192 atoms): 43 s on one shared H100.", "rev-vdW-DF2 relaxation of a slab, 5 runs (138 to 192 atoms): 83 to 1,641 s each on 16 vCPUs (AMD EPYC, Intel Xeon).", "rev-vdW-DF2 single point on a slab, with a search for lower electronic states, 2 runs (138 atoms): 90 to 784 s each on 16 vCPUs (AMD EPYC).", "r²SCAN+rVV10 single point on a slab, with a search for lower electronic states, 2 runs (138 to 192 atoms): 333 to 339 s each on 16 vCPUs (AMD EPYC).", "optB88-vdW single point on a slab, with a search for lower electronic states, 2 runs (138 to 192 atoms): 152 to 358 s each on 16 vCPUs (AMD EPYC, Intel Xeon).", "RPBE single point on a slab, with a search for lower electronic states, 2 runs (138 to 192 atoms): 117 to 283 s each on 16 vCPUs (AMD EPYC, Intel Xeon).", "a run of the DFT code that needed more memory, 2 runs (192 atoms): 603 to 1,274 s each on 16 vCPUs (AMD EPYC, Intel Xeon).", "rev-vdW-DF2 single point on a slab, with a search for lower electronic states, 2 runs (192 atoms): 430 to 446 s each on 32 vCPUs (AMD EPYC).", "rev-vdW-DF2 force constants of an adsorbate by finite differences in the DFT code, 9 runs (192 atoms): 1,245 to 4,710 s each on 16 vCPUs (AMD EPYC, Intel Xeon)."]}